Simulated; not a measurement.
{"formula": "Sb2Te", "space_group": "P-3m1", "property": "thermal expansion", "method": {"name": "the quasi-harmonic approximation to first order (Grüneisen's relation), by finite displacements in r²SCAN+rVV10", "program": "The DFT code for the forces and stresses, with our own scripts for the phonons and their sums", "known_error": "In our test of r²SCAN+rVV10 on four simple layered crystals, none of them a halide, a metal or a magnet, the mean coefficient was up to 15% from the measured one, and an axis's up to a third."}, "notes": ["The phonons are frozen waves at the 3 distinct wavevectors of a superlattice 12.9 Å across, in supercells of up to 27 atoms, with the crystal pulled and pushed by up to 0.8%. The modes that bend and part the layers lie in a small part of the zone, so our own scripts interpolate the force constants to a dense mesh, leaving out the long-range field of any polar mode.", "The modes and the stiffness are kept as at 0 K, so above 300 K a real crystal's coefficient usually rises further than these do.", "The full quasi-harmonic approximation, which lets the crystal soften as it swells, is no surer than the first order. Here the full approximation takes each frequency as a straight line in the strain. In our test on seven cubic crystals, a fifth to a third of its rise over the first-order value came from that simplification.", "The listed modes are at the volume of 0 K, and their Grüneisen parameters are for pressure from all sides. A single mode's is less sure than a group's, above all at a low frequency.", "In a metal the axes are much less sure than their mean.", "Left out are defects, melting and other changes of phase, and any anharmonicity beyond the modes' shift with strain.", "A mean coefficient is over the directions, and at one temperature unless a range is named. The bulk moduli are Reuss's bound. Those at 0 and 300 K are the static lattice's at those temperatures' volumes, so they have only the softening that comes from swelling. The modes are grouped by frequency, and their Grüneisen parameters are weighted by heat capacity. Those, the thermal pressures and any compliances are at the volume of 0 K with zero-point motion, and the mean coefficient is the thermal pressure over three times the modulus there.", "Wavevectors q are in the reciprocal axes of the conventional cell.", "The values leave out spin–orbit coupling."], "caution": "Some of these results are doubtful; see the notes after them.", "structure": {"cell": {"a": 4.31, "c": 17.787}, "sites": [["Sb", "2c", 0, 0, 0.3489], ["Sb", "2d", "1/3", "2/3", 0.11], ["Sb", "2d", "1/3", "2/3", 0.4343], ["Te", "1a", 0, 0, 0], ["Te", "2d", "1/3", "2/3", 0.7948]], "relaxed_in": "r²SCAN+rVV10", "starting_structure": "a calculated one from the Materials Project"}, "values": {"mean_linear_expansion_at_300_K_1e-6_per_K": 14.7, "expansion_by_axis_at_300_K_1e-6_per_K": {"a": 8.6, "b": 8.6, "c": 27}, "thermal_pressure_by_axis_at_300_K_MPa_per_K": {"a": 1.6, "b": 1.6, "c": 1.3}, "compliances_at_0_K_per_TPa": {"S11 + S12": 13.7, "S13": -10.0, "S33": 44.9}, "mean_linear_expansion_by_temperature_1e-6_per_K": {"100 K": 13.5, "200 K": 14.5, "300 K": 14.7, "400 K": 14.7, "500 K": 14.7, "700 K": null, "1000 K": null, "1300 K": null}, "mean_linear_expansion_from_300_to_1000_K_1e-6_per_K": null, "fully_quasi_harmonic_expansion_at_300_K_1e-6_per_K": 18.1, "electrons_part_of_expansion_1e-6_per_K": -0.1, "mean_gruneisen_parameter_at_300_K": 1.07, "mean_frequency_by_third_of_the_modes_cm-1": {"lowest": 51, "middle": 90, "highest": 140}, "gruneisen_parameter_by_third_of_the_modes": {"lowest": 1.6, "middle": 1.3, "highest": 0.3}, "part_of_mean_expansion_by_third_of_the_modes_1e-6_per_K": {"lowest": 7.3, "middle": 6.1, "highest": 1.3}, "thermal_pressure_at_300_K_MPa_per_K": 1.4, "zero_point_swelling_percent_of_volume": 0.23, "volume_at_300_K_Å3_per_atom": 32.23, "density_at_300_K_g_per_cm3": 6.37, "static_bulk_modulus_GPa": 32, "bulk_modulus_at_0_K_GPa": 31, "bulk_modulus_at_300_K_GPa": 27, "heat_capacity_at_constant_pressure_at_300_K_J_per_K_mol_atoms": 24.9, "specific_heat_at_300_K_J_per_g_K": 0.201, "electrons_part_of_heat_capacity_J_per_K_mol_atoms": 0.1, "calculated_wavevectors": [{"at": "Γ", "modes_as_cm-1_and_gruneisen_parameter": [[25, 6.4], [25, 6.4], [33, 9.1], [41, 2.1], [41, 2.1], [49, 3.3], [49, 3.3], [51, 4.0], [67, 2.9], [87, 2.4], [87, 2.4], [99, 0.1], [99, 0.1], [100, 0.5], [100, 0.5], [113, 0.6], [139, -0.3], [139, -0.3], [149, 0.0], [152, 0.1], [152, 0.1], [162, -0.3], [171, -0.12], [174, -0.04]]}, {"at": "q = (1/3, 0, 0)", "modes_as_cm-1_and_gruneisen_parameter": [[40, 1.5], [41, 0.1], [48, 3.0], [49, 1.4], [50, 1.9], [54, 0.8], [55, 2.7], [61, 2.1], [68, 0.2], [71, 0.8], [78, 1.4], [79, 1.5], [86, 2.5], [91, 1.8], [95, 1.1], [97, 1.4], [104, 0.8], [109, 0.8], [114, 0.8], [129, 0.3], [134, 0.2], [138, 0.4], [142, 0.3], [143, 0.3], [147, 0.1], [156, 0.1], [161, 0.2]]}, {"at": "K", "modes_as_cm-1_and_gruneisen_parameter": [[51, 1.2], [51, 1.2], [61, 0.5], [63, 1.3], [63, 1.3], [67, 0.6], [70, 1.4], [70, 0.8], [70, 0.8], [76, 2.6], [80, 1.2], [80, 1.2], [83, 1.1], [89, 1.8], [89, 1.8], [104, 0.5], [105, 0.8], [105, 0.8], [122, 0.6], [122, 0.6], [123, 0.6], [136, 0.5], [136, 0.5], [137, 0.1], [140, 0.4], [145, 0.5], [145, 0.5]]}]}, "ground_state": {"method": "r²SCAN+rVV10", "program": "dft", "energy_above_hull_meV_per_atom": 6, "magnetic_order": "none"}, "notes_on_the_results": {"notes": ["As a check, a set that samples the zone more coarsely (the 2 distinct wavevectors of a superlattice 8.6 Å across, in supercells of up to 18 atoms) gives a mean coefficient of 15.9 × 10⁻⁶/K and a mean Grüneisen parameter of 1.16. Along an axis the two sets' coefficients differ by up to 6.1 × 10⁻⁶/K.", "By 700 K its length along an axis has changed by over 1.7%, beyond which this first-order theory isn't trusted. At face value, and if the crystal stays solid, its mean coefficients in 10⁻⁶/K are 14.6 at 700 K, 14.5 at 1000 K, 14.4 at 1300 K and an average of 14.6 from 300 to 1000 K, none of which is counted as a result.", "In the coarser set of wavevectors, the Grüneisen parameters of the groups of modes differ by up to 0.68, and their mean frequencies by up to 3%.", "Modes with a negative Grüneisen parameter cancel 1% of what the rest adds to the mean coefficient. In the coarser set that share is 1%.", "In DFT the crystal has no imaginary mode at the wavevectors that were calculated for these numbers, at the volume that it has at rest. The electrons are smeared by 0.25 eV, which can hide an instability that comes from states near the Fermi level. But in the learned potentials PET-OMAD, PET-MAD and PET-OMat, which relax the structure in place of DFT, the crystal has imaginary modes of 11i, 12i and 13i cm⁻¹ at rest or under a slight strain. None of the distortions that DFT tried, frozen in with nothing relaxed, lowers its energy noticeably. If it has a very soft mode after all, so few wavevectors miss what that adds.", "A separate calculation of its harmonic spectrum, by frozen waves, found no imaginary mode at its own wavevectors.", "The remaining notes are on the crystal's structure and ground state.", "The ground state's bands, in r²SCAN+rVV10, touch or overlap only slightly, and that functional can close a real gap."]}, "run_times": {"this_property": ["The learned potential PET-OMAD, relaxation, and quasi-harmonic phonons in supercells (9-atom unit cell): 97 s on 4 vCPUs (Intel Xeon).", "The learned potential PET-MAD, relaxation, and quasi-harmonic phonons in supercells (9-atom unit cell): 2.1 min on 4 vCPUs (Intel Xeon).", "The learned potential PET-OMat, relaxation, and quasi-harmonic phonons in supercells (9-atom unit cell): 1.9 min on 4 vCPUs (Intel Xeon).", "The learned potential PET-MAD, search for soft phonons and shears in small supercells, with nothing relaxed (9-atom unit cell, 4 irreducible q-points): 34 s on 4 vCPUs (Intel Xeon).", "The learned potential PET-OMat, search for soft phonons and shears in small supercells, with nothing relaxed (9-atom unit cell, 4 irreducible q-points): 22 s on 4 vCPUs (Intel Xeon).", "r²SCAN+rVV10 single point, 181 runs: from 7 s (9 atoms, 225 k-points) to 66 s (27 atoms, 42 k-points) on 16 vCPUs, summing to 96 min.", "r²SCAN+rVV10 single point, 18 runs (9 atoms, 300 k-points): 20 to 27 s each on 4 vCPUs (AMD EPYC), summing to 7.2 min.", "Together these used 27 vCPU-hours."]}}